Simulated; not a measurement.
{"formula": "AgTa(PO4)2", "space_group": "C2/m", "property": "core-level binding energy in X-ray photoemission", "of": {"line": "P 2p3/2"}, "method": {"name": "HSE06 without the valence electrons' spin–orbit coupling, with a core electron taken out of one atom in a supercell of 48 atoms, and the valence electrons relaxed (ΔSCF)", "program": "dft", "known_error": "In our tests without moments, this calculation in HSE06 missed 25 measured lines of B to Ti by 0.45 eV on average, mostly on the low side."}, "notes": ["The hole leaves the supercell charged. The DFT code adds 0.76 eV for its periodic images, with the electrons' permittivity of 2.9 to 3.2 that it gives in r²SCAN.", "Counted from the valence band's top, an energy tells as much of that top as of the atom's charge, and a spectrum that is counted from the Fermi level would lie higher.", "The energies are the calculation's own, with no measured line to set their scale. In the supercell, the DFT code's search for a lower state of the electrons was off. Satellites, vibrations and surfaces are left out.", "The remaining notes are on the crystal's structure and ground state.", "r²SCAN puts Cu's and Ag's filled d levels too high, so such a compound's gap is typically 0.8 to 1.5 eV too narrow, and can close.", "With spin–orbit coupling a gap in r²SCAN is usually too narrow, so it needn't be nearer the real one than the gap without."], "structure": {"cell": {"a": 8.653, "b": 5.262, "c": 8.106, "beta": 99.32}, "sites": [["Ag", "2a", 0, 0, 0], ["Ta", "2c", 0, 0, 0.5], ["P", "4i", 0.3159, 0, 0.2907], ["O", "4i", 0.1984, 0, 0.417], ["O", "4i", 0.239, 0, 0.1135], ["O", "8j", 0.0778, 0.2643, 0.6653]], "relaxed_in": "r²SCAN", "starting_structure": "a calculated one from the Alexandria database"}, "values": {"binding_energy_from_the_valence_band_top_eV": 131.37, "counted_from": "the valence band's top"}, "ground_state": {"method": "r²SCAN", "program": "dft", "energy_above_hull_meV_per_atom": 13, "magnetic_order": "none"}, "notes_on_the_results": {"notes": ["The same calculation in plain r²SCAN gives 134.07 eV. Part of that difference is the core's own, and alike in all of the element's crystals."]}, "run_times": {"this_property": ["HSE06 single point (12 atoms, 36 k-points): 9 s on 16 vCPUs (Intel Xeon).", "r²SCAN DFPT permittivity and Born charges with their ground state (12 atoms, 108 k-points, further k-points of its own for the field's response): 15 s on 16 vCPUs (AMD EPYC).", "pydefect, image-charge correction: 2 s on 4 vCPUs (AMD EPYC).", "HSE06 ΔSCF core-level binding energy from a ground state and a spin-polarised core-hole run (48 atoms, 9 k-points): 18 min on 16 vCPUs (AMD EPYC).", "r²SCAN single point (12 atoms, 36 k-points): 7 s on 4 vCPUs (AMD EPYC).", "r²SCAN ΔSCF core-level binding energy from a ground state and a spin-polarised core-hole run (48 atoms, 9 k-points): 51 s on 16 vCPUs (AMD EPYC).", "Together these used 5.2 vCPU-hours."]}}